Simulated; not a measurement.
{"formula": "Ca5Ga6O14", "space_group": "Cmc2_1", "property": "Seebeck coefficient against doping and temperature", "of": {"carriers": "holes"}, "method": {"name": "Boltzmann equation at a constant relaxation time, on HSE06's bands with spin–orbit coupling, as our own script fitted them to its levels and r²SCAN's", "program": "The DFT code and BoltzTraP2 26.3.1", "known_error": "In our only tests with gaps over 1 eV in r²SCAN, on three oxides and TiCoSb, whose gaps reach 2.2 eV, it fell short of all 14 measured coefficients, typically by a third. Our checks add no k-points between the lines that a note describes, so a value can occasionally be off by several times what they show, above all where many bands cross near an edge, as in a supercell."}, "notes": ["Each mass is that of one parabolic band with as many holes and the same conductivity or Seebeck coefficient.", "The values without an axis are for grains of all orientations side by side.", "While one sign of carrier conducts, the coefficient depends on how the relaxation time changes with energy, and not on its length. The second set of values has scattering in proportion to the density of states, which in doped crystals missed measurements by more, nearly always falling short, and sometimes had the wrong sign.", "Doping only moves the Fermi level in the static crystal's bands, which is crude at 10²¹ per cm³. Phonon drag and polarons are left out, and whether the crystal can be so doped or so heated isn't calculated.", "The remaining notes are on the crystal's structure and ground state.", "The gap in r²SCAN is typically 20 to 30% too narrow, by our tests."], "caution": "Some of these results are doubtful; see the notes after them.", "structure": {"cell": {"a": 11.49, "b": 11.269, "c": 10.473}, "sites": [["Ca", "4a", 0, 0.0268, 0], ["Ca", "8b", 0.1427, 0.316, 0.0452], ["Ca", "8b", 0.1586, 0.3999, 0.4974], ["Ga", "4a", 0, 0.1997, 0.3049], ["Ga", "4a", 0, 0.4997, 0.2799], ["Ga", "8b", 0.1437, 0.1453, 0.7371], ["Ga", "8b", 0.244, 0.097, 0.2687], ["O", "4a", 0, 0.1129, 0.6723], ["O", "4a", 0, 0.2005, 0.1314], ["O", "4a", 0, 0.3534, 0.3672], ["O", "4a", 0, 0.4884, 0.1082], ["O", "8b", 0.1253, 0.1245, 0.3794], ["O", "8b", 0.1263, 0.4342, 0.8665], ["O", "8b", 0.1608, 0.1494, 0.9096], ["O", "8b", 0.2138, 0.2781, 0.6626], ["O", "8b", 0.2346, 0.028, 0.654]], "relaxed_in": "r²SCAN", "starting_structure": "a calculated one from the Materials Project"}, "values": {"net_doping_per_cm3": [1e+18, 1e+19, 1e+20, 1e+21], "seebeck_coefficient_microvolt_per_K": {"300 K": [716, 518, 321, 129], "600 K": [776, 578, 380, 182], "900 K": [812, 613, 415, 216]}, "seebeck_coefficient_with_scattering_by_density_of_states_microvolt_per_K": {"300 K": [638, 440, 248, 85], "600 K": [733, 535, 337, 144], "900 K": [779, 580, 382, 185]}, "seebeck_coefficient_by_axis_microvolt_per_K": {"a": {"300 K": [724, 526, 327, 126], "600 K": [776, 577, 379, 180], "900 K": [810, 612, 413, 214]}, "b": {"300 K": [708, 510, 315, 138], "600 K": [780, 582, 384, 187], "900 K": [813, 615, 416, 217]}, "c": {"300 K": [714, 516, 318, 120], "600 K": [770, 572, 374, 175], "900 K": [813, 614, 416, 219]}}, "conductivity_over_relaxation_time_1e18_per_ohm_m_s": {"300 K": [0.0068, 0.068, 0.67, 5.5], "600 K": [0.0039, 0.039, 0.38, 3.4], "900 K": [0.0025, 0.025, 0.25, 2.2]}, "conductivity_over_relaxation_time_by_axis_1e18_per_ohm_m_s": {"a": {"300 K": [0.0086, 0.086, 0.85, 7.3], "600 K": [0.005, 0.05, 0.49, 4.3], "900 K": [0.0032, 0.032, 0.31, 2.8]}, "b": {"300 K": [0.008, 0.08, 0.77, 6.2], "600 K": [0.0045, 0.045, 0.45, 4.0], "900 K": [0.0029, 0.029, 0.29, 2.6]}, "c": {"300 K": [0.004, 0.039, 0.39, 3.2], "600 K": [0.0022, 0.022, 0.21, 1.8], "900 K": [0.0014, 0.014, 0.13, 1.2]}}, "fermi_level_below_the_valence_band_top_eV": {"300 K": [-0.15, -0.09, -0.03, 0.04], "600 K": [-0.37, -0.25, -0.13, -0.01], "900 K": [-0.61, -0.44, -0.26, -0.07]}, "conductivity_mass_in_electron_masses": {"300 K": [4.1, 4.1, 4.2, 5.1], "600 K": [7.2, 7.3, 7.4, 8.4], "900 K": [11, 11, 11, 13]}, "seebeck_mass_in_electron_masses": {"300 K": [5.6, 5.6, 5.6, 5.0], "600 K": [4.5, 4.5, 4.4, 4.1], "900 K": [3.9, 3.9, 3.9, 3.7]}, "highest_power_factor_over_relaxation_time_1e10_W_per_m_K2_s": {"300 K": 11, "600 K": 11, "900 K": 10}, "doping_at_that_power_factor_per_cm3": {"300 K": 5e+20, "600 K": 8e+20, "900 K": 1e+21}, "seebeck_coefficient_at_that_power_factor_microvolt_per_K": {"300 K": 183, "600 K": 198, "900 K": 216}, "gap_of_these_bands_eV": 4.9}, "ground_state": {"method": "r²SCAN", "program": "dft", "energy_above_hull_meV_per_atom": 2, "magnetic_order": "none"}, "notes_on_the_results": {"notes": ["The bands are r²SCAN's, corrected by a fit to HSE06's own levels at 35 k-points. Near the edges the fit misses a point that is left out of it by about 2 meV, on average.", "The bands have a gap of 4.90 eV, against a gap of 3.83 eV in r²SCAN with spin–orbit coupling.", "Within 0.3 eV of their top, the valence bands have maxima at Γ (one valley), at Γ (one valley, 0.03 eV lower), at the zone-boundary point k = (1, 0, 0) (one valley, 0.06 eV lower), at the zone-boundary point k = (0, 0, 0.5) (one valley, 0.09 eV lower) and further off at other points. Here k is in the reciprocal axes of the conventional cell. Valleys with a barrier of under 15 meV between them count as one. Where two bands cross, the interpolation can make the crossing look like a valley.", "The sums count the calculated bands' states within 1.2 eV of the band edges, with BoltzTraP2's limit on the Fermi function's argument (fd._FD_XMAX) set to 60. For the second set, our script finds the mean squared velocity at each energy in bins of 0.005 meV, on up to eight randomly shifted k-meshes.", "BoltzTraP2 interpolated the bands from 219 k-points that symmetry leaves distinct, and misses further points near the edges by about 2 meV. The crystal's lattice planes lie up to 10.5 Å apart, so each k-point near a band edge was put on a line of 12 across the zone, at right angles to those planes. As a check, the sums were repeated with lines of half as many, and with a Fourier series that is smoother from one line to the next, each time with other random shifts. That changes the given tables of Seebeck coefficients and conductivities by 3% or less, with a coefficient's size taken as at least 86 μV/K and at most 500.", "The highest power factor is sought among the dopings of 10¹⁷ to 10²¹ per cm³ that give the coefficient the carriers' own sign, and leave the Fermi level within 0.5 eV of the gap. At 900 K it is still rising at one of those limits."]}, "run_times": {"this_property": ["r²SCAN+SOC single point with band energies, 5 runs (50 atoms, 16 k-points): from 75 s (bands at 5 k-points) to 3.0 min (bands at 35 k-points) on 16 vCPUs (AMD EPYC), summing to 12 min.", "Gaussian-process model of a hybrid's correction to the bands, 3 runs: 1 to 2 s each on 4 vCPUs (Intel Xeon), summing to 5 s.", "HSE06+SOC single point with band energies, 5 runs (50 atoms, 8 k-points, bands at 6 k-points, light settings): 19 to 38 min each on 8 vCPUs, summing to 2.3 h.", "r²SCAN+SOC single point with band energies, 4 runs (50 atoms, 16 k-points): from 3.4 min (bands at 35 k-points) to 9.1 min (bands at 34 k-points) on 16 vCPUs (Intel Xeon), summing to 29 min.", "BoltzTraP2, band interpolation and Boltzmann transport, 3 runs (50 atoms, 74 bands): from 48 s to 55 s (both of those: 219 irreducible k-points) on 4 vCPUs (AMD EPYC), summing to 2.6 min.", "BoltzTraP2, band interpolation and search for valleys (50 atoms, 74 bands, 87 irreducible k-points): 3 s on 4 vCPUs (AMD EPYC).", "Together these used 29 vCPU-hours."]}}